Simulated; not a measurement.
{"title": "CH₃F breaking its C–F bond, on bare NiO(100)", "sort": "an etchant's dissociation", "process": "chemical etching, by neutral molecules or atoms in a vacuum, with no ions, light or solvent", "equation": "the surface + CH₃F(g) → CH₃ (on 1 Ni) + F (on 1 Ni)", "notation": "A star marks an atom that is bound to the rest of the solid, a dot a dangling bond, and (g) one molecule or atom in the gas.", "surface": "bare NiO(100).", "molecules": ["CH₃F, fluoromethane"], "series": [{"series": "A molecule breaks one of its bonds on a bare surface (the surface: bare NiO(100))", "what_changes": "the etchant", "here": "CH₃F"}, {"series": "A molecule breaks one of its bonds on a bare surface (the etchant: CH₃F)", "what_changes": "the surface and its site", "here": "bare NiO(100)"}], "method": {"slab": "The slab was cut from the bulk crystal, with 3 planes, of which the lowest is held. Its (111) planes of Ni have opposed moments, and the lattice is cubic, at that state's relaxed volume. Its back is bare and relaxed. For this record DFT relaxed all but the 32 held atoms of the slab's 96 (Ni₄₈O₄₈), in a periodic cell of 11.74 by 11.74 Å at 90° (1.38 nm²) that is 20 Å high.", "dft": "Plane-wave PAW DFT, with a cutoff of 570 eV (around which the plane waves fade out), the Γ point alone, Gaussian smearing of 0.01 eV and a dipole correction. Each gas is one molecule in a box, at the same cutoff. Structures were converged on r²SCAN+rVV10's own forces, to 0.03 eV/Å unless a doubt says otherwise, by our optimiser, in which a learned potential only chooses the next point. Each energy is then a single point with a search for lower electronic states, magnetic ones included. The values in HSE06-D3(BJ), rev-vdW-DF2 and RPBE are such single points on r²SCAN+rVV10's structures, and not those methods' own minima or saddles. RPBE has no dispersion term, so can put a state that dispersion binds, as it does a large adsorbed molecule, far too high.", "search": "Paths were searched with the potential PET-MAD (PET-MAD-S 1.6, learned from r²SCAN without spin), with D3(BJ) added. From 1 choice of reacting atoms it relaxed 173 poses with the bonds half made, tried to climb from 3 of them to saddles, and drove the bonds from 16 other starts, and found 17 paths, repeats included. 3 of the lowest paths were then tried in DFT. The record gives one that runs downhill from the gas if there is one, and otherwise the lowest, preferring those without side reactions. Each saddle has a negative curvature in DFT, and was followed down on both sides. A lower path, or another reaction altogether, may exist. Any barrier between the gas and the path's start wasn't searched for in DFT. Beside those counts, a second search from 21 new starts, with another learned potential, offered DFT one further path. The lowest product was sought from poses of the whole gas, and then by 652 relaxations in another learned potential, with the fragments set down at random sites or as in like cases' products. DFT relaxed 3 of the forms that those searches gave. The times that are listed leave out those searches' runs on the potentials.", "zero_point_terms": "They are harmonic, from the vibrations of 15 atoms at and around the reacting bonds, with all the others held.", "warnings": "The optimiser's points go through the program's interface for dynamics, which can warn of a trajectory's energy whenever the search jumps to an unrelated structure. A real change of electronic state at a given structure shows against its single point, and is then listed as a doubt."}, "known_errors": ["This sort of step hasn't been checked against measurements. Where 17 saddles from the same search were set against experiments, mostly for small molecules on silicon and metals, r²SCAN+rVV10's energy from the gas was off by 0.38 eV on average (70% of their mean size), and too low in 16.", "In a random 44 steps with a whole barrier, a harder search from another seed moved that by a mean 0.04 eV (3%), and lowered no highest saddle by over 0.05 eV, but in two it found only a barrier 0.3 or 0.5 eV (5 or 48%) higher. Of eight with a partial or stray path, it lowered one by 1.05 eV (75% of those barriers' mean). Of 11 with no barrier, it gave a saddle in one. ", "Energies are electronic ones, extrapolated to no smearing, with no zero-point, thermal or entropy terms and no spin–orbit coupling. They hold for this slab and coverage, and the slab's size wasn't varied for this case.", "The usual search tries only some starts, at nearby pairs of sites, so for a dissociation it can miss a much easier route, such as an attack from another side or by a farther atom."], "doubts": ["No Hubbard U is applied to Ni.", "Some of these results are doubtful; see the notes after them."], "reacting_bonds": {"mechanism_searched": "One C–F bond parts. The halves were drawn towards open atoms of the surface, but are free to end anywhere, or to part further.", "site_and_mechanism": "with F drawn to Ni and C to O", "bonds_to_break": ["F101–C97"], "pairs_that_the_search_drew_together": ["Ni65–F101", "O81–C97"]}, "outcome": "One saddle was found on the path. The lowest product found with no other bond of the gas parted is CH₃ (on 1 O) + F (on 1 Ni).", "values": [{"quantity": "barrier", "definition": "The energy of the saddle less that of the path's start.", "eV": {"r²SCAN+rVV10": 1.98, "HSE06-D3(BJ)": 2.91, "rev-vdW-DF2": 1.61, "RPBE": 1.7}, "agreement": "The slab's 3 methods with dispersion span 1.30 eV, or 66% of r²SCAN+rVV10's value.", "zero_point_term_to_add_eV": {"r²SCAN+rVV10": -0.17}}, {"quantity": "saddle's energy from the gas", "definition": "The energy of the saddle less that of the reactants apart. It's negative where the saddle lies below the gas's level.", "eV": {"r²SCAN+rVV10": 1.49, "HSE06-D3(BJ)": 2.56, "rev-vdW-DF2": 1.27, "RPBE": 1.85}, "agreement": "The slab's 3 methods with dispersion agree on the sign, and span 1.29 eV, or 87% of r²SCAN+rVV10's value. RPBE, without dispersion, has the same sign as r²SCAN+rVV10.", "zero_point_term_to_add_eV": {"r²SCAN+rVV10": -0.12}}, {"quantity": "reverse barrier", "definition": "The energy of the saddle less that of the path's end.", "eV": {"r²SCAN+rVV10": 1.02, "HSE06-D3(BJ)": 0.52, "rev-vdW-DF2": 1.52, "RPBE": 1.32}, "agreement": "The slab's 3 methods with dispersion span 1.00 eV, or 98% of r²SCAN+rVV10's value.", "zero_point_term_to_add_eV": {"r²SCAN+rVV10": -0.07}}, {"quantity": "largest rise", "definition": "Each method's own largest rise from one state to a later one, between the reactants and the products, among the states that it calculated. In r²SCAN+rVV10 it's from the path's start to the saddle.", "eV": {"r²SCAN+rVV10": 1.98, "HSE06-D3(BJ)": 2.91, "rev-vdW-DF2": 1.61, "RPBE": 1.85}, "agreement": "The slab's 3 methods with dispersion span 1.30 eV, or 66% of r²SCAN+rVV10's value.", "zero_point_term_to_add_eV": {"r²SCAN+rVV10": -0.17}}, {"quantity": "adsorption energy", "definition": "The energy of the path's start less that of the reactants apart. It's negative where the gas binds, before it reacts. Only places near the reacting sites were searched.", "eV": {"r²SCAN+rVV10": -0.49, "HSE06-D3(BJ)": -0.35, "rev-vdW-DF2": -0.33, "RPBE": 0.15}, "agreement": "The slab's 3 methods with dispersion agree on the sign, and span 0.16 eV, or 33% of r²SCAN+rVV10's value. RPBE, without dispersion, has the opposite sign to r²SCAN+rVV10.", "zero_point_term_to_add_eV": {"r²SCAN+rVV10": 0.05}}, {"quantity": "reaction energy", "definition": "The energy of the path's end less that of the reactants apart. It's negative where the step releases energy. The product is the minimum in which this path ends, and may not be the lowest.", "eV": {"r²SCAN+rVV10": 0.47, "HSE06-D3(BJ)": 2.04, "rev-vdW-DF2": -0.24, "RPBE": 0.54}, "agreement": "The slab's 3 methods with dispersion disagree on the sign, and span 2.28 eV, or 485% of r²SCAN+rVV10's value. RPBE, without dispersion, has the same sign as r²SCAN+rVV10.", "zero_point_term_to_add_eV": {"r²SCAN+rVV10": -0.05}}, {"quantity": "reaction energy to the lowest product found", "definition": "The energy of the same bond's splitting, to the lowest product of a separate search over sites and conformers, which a learned potential proposed and DFT relaxed. No path to that product was calculated. This case's series take this value. In it C97 is bonded to H99, H100, H98 and O81; F101 is bonded to Ni65. r²SCAN+rVV10 chose that product, and in rev-vdW-DF2 the record's other one is lower.", "eV": {"r²SCAN+rVV10": -0.2, "HSE06-D3(BJ)": -0.07, "rev-vdW-DF2": -0.13, "RPBE": 0.47}, "agreement": "The slab's 3 methods with dispersion agree on the sign, and span 0.13 eV, or 65% of r²SCAN+rVV10's value. RPBE, without dispersion, has the opposite sign to r²SCAN+rVV10."}], "rate_constants": {"about": "log₁₀ of rates in s⁻¹ over one saddle at one site, by harmonic transition-state theory. Each takes its method's energies, and r²SCAN+rVV10's quantum vibrations of the atoms that the zero-point terms cover, with those under 50 cm⁻¹ raised to that. The spread is that of the methods with dispersion. It isn't the whole error, since tunnelling, other paths, anharmonic motion and the other atoms' entropy are left out. None is given where a barrier is too low for the theory, or from a molecule that the method binds by under 3kT. They haven't been checked against measurements, and aren't rates of growth or etching.", "tables": [{"of": "From the gas over the saddle. It's for a free site and an ideal gas at 1 Torr, and holds while adsorbed molecules mostly desorb again. None is given where they would mostly fill the site.", "rates": [{"celsius": 25, "log10_per_second": {"r²SCAN+rVV10": -20.8, "HSE06-D3(BJ)": -38.9, "rev-vdW-DF2": -17.1, "RPBE": -26.9}, "spread_in_decades": 21.8}, {"celsius": 250, "log10_per_second": {"r²SCAN+rVV10": -10.3, "HSE06-D3(BJ)": -20.6, "rev-vdW-DF2": -8.2, "RPBE": -13.8}, "spread_in_decades": 12.4}, {"celsius": 600, "log10_per_second": {"r²SCAN+rVV10": -4.4, "HSE06-D3(BJ)": -10.6, "rev-vdW-DF2": -3.1, "RPBE": -6.5}, "spread_in_decades": 7.5}]}, {"of": "From the path's start over the saddle. The molecule can desorb instead, so this doesn't rank gases by how readily they react.", "rates": [{"celsius": 25, "log10_per_second": {"r²SCAN+rVV10": -17.8, "HSE06-D3(BJ)": -33.5, "rev-vdW-DF2": -11.4, "RPBE": null}, "spread_in_decades": 22.1}, {"celsius": 250, "log10_per_second": {"r²SCAN+rVV10": -4.2, "HSE06-D3(BJ)": -13.2, "rev-vdW-DF2": -0.6, "RPBE": null}, "spread_in_decades": 12.6}, {"celsius": 600, "log10_per_second": {"r²SCAN+rVV10": 3.1, "HSE06-D3(BJ)": -2.3, "rev-vdW-DF2": 5.3, "RPBE": null}, "spread_in_decades": 7.6}]}, {"of": "Backwards from the path's end over the saddle.", "rates": [{"celsius": 25, "log10_per_second": {"r²SCAN+rVV10": -2.9, "HSE06-D3(BJ)": 5.6, "rev-vdW-DF2": -11.3, "RPBE": -7.9}, "spread_in_decades": 16.9}, {"celsius": 250, "log10_per_second": {"r²SCAN+rVV10": 4.3, "HSE06-D3(BJ)": 9.2, "rev-vdW-DF2": -0.5, "RPBE": 1.5}, "spread_in_decades": 9.7}, {"celsius": 600, "log10_per_second": {"r²SCAN+rVV10": 8.2, "HSE06-D3(BJ)": 11.1, "rev-vdW-DF2": 5.4, "RPBE": 6.5}, "spread_in_decades": 5.7}]}]}, "notes": ["HSE06-D3(BJ)'s values are less sure, since the program warned of the surface before the step, the path's start, the saddle and the path's end (dispersion reference change).", "D3's coefficients for Ni switch near these structures, by a step of about 0.06 eV for each such atom, so HSE06-D3(BJ)'s values, and any that build on them, are less sure."], "states": {"about": "All of these are r²SCAN+rVV10's, unless a key names another method. An atom's number is its place in the cell, and a bonded neighbour is any atom within about 1.3 times the sum of the covalent radii, which at a saddle can be a mere contact. Energies count from the surface before the step, with any arriving gas far away. An imaginary wavenumber is from DFT's curvature along a direction that the optimiser's model gave, so its size is a lower limit. Stiff vibrations are the harmonic ones above 1300 cm⁻¹, of the atoms around the reacting bonds alone. Atoms' moments are Hirshfeld's. A slab's gap and edges are those of the whole thin slab at its k-points, surface states and underside included, so they aren't the material's own. Where a molecule has no bound empty level, its LUMO is a state of its box. The dipole is the whole cell's, and is positive where its positive end is on top.", "in_order": [{"state": "the surface before the step", "is": "a minimum", "bonded_neighbours_Å": {"Ni65": "O49 2.04, O93 2.07, O96 2.07, O84 2.08, O81 2.08", "O81": "Ni33 2.06, Ni73 2.07, Ni74 2.07, Ni66 2.08, Ni65 2.08"}, "bader_charges_e": {"Ni65": 1.25, "O81": -1.25}, "moments_muB": {"cell": 0.0, "Ni1": 1.6, "Ni2": 1.6, "Ni3": 1.6, "Ni4": 1.6}, "gap_eV": {"r²SCAN+rVV10": 1.88, "HSE06-D3(BJ)": 3.6}, "band_edges_from_the_vacuum_eV": {"r²SCAN+rVV10": {"highest_filled": -4.78, "lowest_empty": -2.9}, "HSE06-D3(BJ)": {"highest_filled": -5.6, "lowest_empty": -2.0}}, "dipole_e_Å": 0.0}, {"state": "the arriving gas", "is": "a molecule of CH₃F", "lengths_Å": {"F101–C97": 1.39}, "stiff_vibrations_per_cm": [1481, 1491, 1491, 3025, 3110, 3112], "bonded_neighbours_Å": {"C97": "H99 1.09, H100 1.09, H98 1.09, F101 1.39", "F101": "C97 1.39"}, "bader_charges_e": {"C97": 0.62, "F101": -0.67}, "homo_lumo_gap_eV": {"r²SCAN+rVV10": 8.36, "HSE06-D3(BJ)": 9.09}}, {"state": "the path's start", "is": "a minimum", "energy_eV": -0.49, "lengths_Å": {"F101–C97": 1.41, "Ni65–F101": 2.19, "O81–C97": 3.23}, "stiff_vibrations_per_cm": [1456, 1472, 1497, 3034, 3131, 3145], "bonded_neighbours_Å": {"Ni65": "O49 2.08, O84 2.09, O96 2.09, O93 2.10, O81 2.10, F101 2.19", "O81": "Ni33 2.06, Ni74 2.06, Ni73 2.07, Ni66 2.08, Ni65 2.10", "C97": "H99 1.09, H98 1.09, H100 1.09, F101 1.41", "F101": "C97 1.41, Ni65 2.19"}, "bader_charges_e": {"Ni65": 1.29, "O81": -1.25, "C97": 0.54, "F101": -0.67, "sum over the atoms from the gas": 0.0}, "moments_muB": {"cell": 0.0, "Ni1": 1.6, "Ni2": 1.6, "Ni3": 1.6, "Ni4": 1.6}, "gap_eV": {"r²SCAN+rVV10": 1.87, "HSE06-D3(BJ)": 3.57}, "dipole_e_Å": 0.29}, {"state": "the saddle", "is": "a saddle", "energy_eV": 1.49, "lengths_Å": {"F101–C97": 2.24, "Ni65–F101": 1.86, "O81–C97": 3.3}, "imaginary_wavenumber_per_cm": 346, "stiff_vibrations_per_cm": [1386, 1421, 3053, 3246, 3320], "bonded_neighbours_Å": {"Ni65": "F101 1.86, O93 2.08, O81 2.12, O96 2.12, O84 2.13, O49 2.20", "O81": "Ni33 2.02, Ni74 2.04, Ni73 2.05, Ni66 2.06, Ni65 2.12", "C97": "H99 1.08, H98 1.08, H100 1.09", "F101": "Ni65 1.86"}, "bader_charges_e": {"Ni65": 1.39, "O81": -1.22, "C97": 0.0, "F101": -0.66, "sum over the atoms from the gas": -0.46}, "moments_muB": {"cell": 0.0, "Ni65": -1.71, "Ni1": 1.6, "Ni3": 1.6, "Ni2": 1.6}, "gap_eV": {"r²SCAN+rVV10": 0.16, "HSE06-D3(BJ)": 0.6}, "dipole_e_Å": -0.15}, {"state": "the path's end", "is": "a minimum", "energy_eV": 0.47, "lengths_Å": {"F101–C97": 3.08, "Ni65–F101": 1.83, "O81–C97": 2.91}, "stiff_vibrations_per_cm": [1425, 1433, 2998, 3142, 3150], "bonded_neighbours_Å": {"Ni65": "F101 1.83, O93 2.07, O96 2.12, O84 2.14, O81 2.15", "O81": "Ni33 2.02, Ni74 2.03, Ni66 2.05, Ni73 2.07, Ni65 2.15", "C97": "H98 1.09, H100 1.09, H99 1.09, Ni66 1.93", "F101": "Ni65 1.83"}, "bader_charges_e": {"Ni65": 1.4, "O81": -1.2, "C97": -0.16, "F101": -0.73, "sum over the atoms from the gas": -0.73}, "moments_muB": {"cell": 0.0, "Ni65": -1.73, "Ni2": 1.61, "Ni68": -1.61, "Ni1": 1.6}, "gap_eV": {"r²SCAN+rVV10": 0.11, "HSE06-D3(BJ)": 0.6}, "dipole_e_Å": -0.5, "other_bonds_since_the_reactants": "Ni66–C97 formed"}]}, "structures": {"about": "Positions in Å of the reacting groups and the atoms that hold them, with the vacuum along +z. The minima and saddles are r²SCAN+rVV10's. The slab is periodic in its plane, so two bonded atoms may be printed a cell apart.", "the path's start": "Ni33 13.20 13.20 8.06; O49 11.73 11.73 8.07; Ni65 11.72 11.73 10.15; Ni66 11.71 14.67 10.09; Ni73 14.65 11.73 10.10; Ni74 14.65 14.67 10.10; O81 13.20 13.21 10.12; O84 13.20 10.26 10.11; O93 10.24 13.21 10.12; O96 10.24 10.25 10.11; C97 11.71 13.00 12.98; H98 12.63 13.51 12.72; H99 11.64 12.81 14.05; H100 10.84 13.55 12.62; F101 11.71 11.74 12.34", "the saddle": "Ni33 13.20 13.20 8.05; O49 11.72 11.74 8.07; Ni65 11.71 11.76 10.27; Ni66 11.73 14.64 10.12; Ni73 14.64 11.74 10.10; Ni74 14.66 14.67 10.09; O81 13.22 13.23 10.07; O84 13.20 10.26 10.08; O93 10.24 13.21 10.02; O96 10.23 10.25 10.09; C97 11.59 14.09 12.81; H98 12.66 14.08 12.87; H99 11.01 13.56 13.54; H100 11.08 14.86 12.22; F101 11.71 11.96 12.12", "the path's end": "Ni33 13.19 13.20 8.07; O49 11.72 11.74 8.06; Ni65 11.69 11.74 10.31; Ni66 11.74 14.68 10.21; Ni73 14.63 11.74 10.11; Ni74 14.65 14.67 10.10; O81 13.20 13.25 10.09; O84 13.21 10.25 10.05; O93 10.26 13.20 10.01; O96 10.21 10.24 10.07; C97 11.73 14.68 12.14; H98 12.65 15.18 12.44; H99 11.69 13.62 12.40; H100 10.84 15.25 12.41; F101 11.72 11.60 12.13"}, "notes_on_the_results": {"doubts": ["The program warned of the lowest product in HSE06-D3(BJ) (dispersion reference change)."]}, "run_times": ["search for the step's paths with the learned potential PET-MAD and D3(BJ) (101 atoms): 3,016 s on 16 vCPUs (Intel Xeon).", "starts for a second search with the learned potential PET-MAD and D3(BJ) (101 atoms): 158 s on 8 vCPUs (Intel Xeon).", "searches for saddles and their ends with a learned potential, and not DFT (101 atoms): 39 s on one shared H100.", "single points on a second search's paths with the learned potential PET-MAD and D3(BJ) (101 atoms): 39 s on 4 vCPUs (Intel Xeon).", "r²SCAN+rVV10 relaxation, with the learned potential PET-MAD choosing the steps, 5 runs (96 to 101 atoms): 221 to 488 s each on 16 vCPUs (AMD EPYC, AMD EPYC 9755, Intel Xeon 6975P-C).", "r²SCAN+rVV10 single point, with a search for lower electronic states, 8 runs (96 to 101 atoms): 561 to 1,143 s each on 16 vCPUs (AMD EPYC, AMD EPYC 9755, Intel Xeon, Intel Xeon 6975P-C).", "r²SCAN+rVV10 relaxation of a molecule in the DFT code, with the learned potential PET-MAD choosing the steps (5 atoms): 12 s on 8 vCPUs (AMD EPYC).", "r²SCAN+rVV10 single point of a molecule in the DFT code, with a search for lower electronic states (5 atoms): 22 s on 8 vCPUs (AMD EPYC).", "r²SCAN+rVV10 search for saddles and their ends in the DFT code, with the learned potential PET-MAD choosing the steps (101 atoms): 17,766 s on 16 vCPUs (Intel Xeon).", "rev-vdW-DF2 single point, with a search for lower electronic states, 2 runs (96 to 101 atoms): 348 to 658 s each on 16 vCPUs (AMD EPYC, AMD EPYC 9755).", "RPBE single point, with a search for lower electronic states, 2 runs (96 to 101 atoms): 198 to 405 s each on 16 vCPUs (AMD EPYC, Intel Xeon 6975P-C).", "HSE06-D3(BJ) single point, with a search for lower electronic states (101 atoms): 25 s on one H100.", "ωB97M-V single point, with a search for lower electronic states (101 atoms): 55 s on one H100.", "rev-vdW-DF2 single point of a molecule in the DFT code, with a search for lower electronic states (5 atoms): 15 s on 8 vCPUs (AMD EPYC).", "RPBE single point of a molecule in the DFT code, with a search for lower electronic states (5 atoms): 9 s on 8 vCPUs (AMD EPYC).", "HSE06-D3(BJ) single point of a molecule in the DFT code, with a search for lower electronic states (5 atoms): 16 s on 8 vCPUs (AMD EPYC).", "HSE06-D3(BJ) single point, with a search for lower electronic states (96 atoms): 26 s on one H200.", "rev-vdW-DF2 single points on 3 structures in the DFT code, with a search for lower electronic states (101 atoms): 1,142 s on 16 vCPUs (AMD EPYC).", "RPBE single points on 3 structures in the DFT code, with a search for lower electronic states (101 atoms): 1,110 s on 16 vCPUs (Intel Xeon).", "HSE06-D3(BJ) single points on 3 structures in the DFT code, with a search for lower electronic states (101 atoms): 98 s on one H100.", "r²SCAN+rVV10 force constants by finite differences in the DFT code, 4 runs (96 to 101 atoms): 1,574 to 5,769 s each on 16 vCPUs (Intel Xeon, Intel Xeon 6975P-C).", "r²SCAN+rVV10 force constants by finite differences in the DFT code (5 atoms): 70 s on 8 vCPUs (AMD EPYC)."]}